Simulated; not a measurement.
{"material": "amorphous SiO₂/largely crystalline HfO₂ with an oxide layer of 75% Mg and 25% Ga", "family": "dipole layers between amorphous silica and largely crystalline hafnia", "design": {"dopant": "Ga", "codopant": "Mg", "share": 75}, "added_cations_1e14_per_cm2": {"Ga": 1.81, "Mg": 5.44}, "method": "Learned potentials made this structure. NEP89 quenched the two films, and PET-MAD relaxed them, and then, with every mass set to 25 u, melted the middle of the stack at 5000 K, held it at 3200 K for 4.5 ps, cooled it to 1400 K in 9 ps and then to 100 K, and relaxed it. r²SCAN at 500 eV (PAW, Γ point, dipole correction) then relaxed it for up to 12 steps, towards 0.12 eV/Å. Atoms tagged 0 stayed where the potentials put them, and those tagged 2 moved as one body. The undoped stacks' and crystalline oxides' values were calculated beforehand in the DFT code, with the same PAW files. A threshold shift is the vacuum step of a blank, which is the same stack with a layer of HfO₂, less this stack's.", "check_against_measurements": "This method missed its check: for six elements, differences between mean shifts were 0.32 V off, where 0.25 was allowed and predicting no change gives 0.44. That supports a large change's direction, and not its size. The other quantities are unchecked. No measured shift was compared for Ga.", "limits": "There is no silicon channel, gate metal or fixed charge, and the layer was put at the interface by hand. The potentials have no explicit long-range electrostatics. PET-MAD's energies favour large dipoles more than r²SCAN's do, so it probably exaggerates differences between layers. The slab's free faces can set its gap. The melt's height is fixed by an assumed volume for each oxide, which the added thickness mostly repeats.", "note": "This is one small glass. Its step scatters from glass to glass by 0.6 to 1.2 V, depending on the layer, so only the mean of many is a prediction. A state's shares are as the DFT code divides it among the atoms, and another division would give other shares.", "zero_of_the_shifts": "The blank only adds HfO₂ to HfO₂, which should shift nothing, yet its vacuum step lies 0.26 ± 0.05 V from that of the stack with no layer, for an unknown cause. So the zero of these shifts is unsure by about that much, and those from the blank were mostly more negative than the measured ones. This layer's mean shift is negative from the blank and positive from the stack with no layer, so the calculation doesn't show which way it moves a threshold.", "threshold_shift_of_all_cells_V": {"mean": -0.257, "standard_error": 0.077, "cells": 128, "mean_from_the_stack_with_no_layer": 0.007}, "r2SCAN": {"vacuum_step_hafnia_less_silica_eV": -2.109, "slab_gap_eV": 3.873, "highest_filled_state_shares": {"O": 0.94, "Si": 0.04, "Hf": 0.0, "Mg": 0.02, "Ga": 0.0}, "lowest_empty_state_shares": {"O": 0.43, "Si": 0.0, "Hf": 0.52, "Mg": 0.01, "Ga": 0.05}, "threshold_shift_V": 0.406, "largest_force_left_eV_per_angstrom": 0.07, "dopants": {"Ga": {"effective_coordination_number": 4.27, "oxygen_bond_angstrom": 1.909, "share_of_its_oxygens_on_Si": 0.22, "share_of_its_oxygens_on_Hf": 0.67}, "Mg": {"effective_coordination_number": 4.29, "oxygen_bond_angstrom": 2.016, "share_of_its_oxygens_on_Si": 0.5, "share_of_its_oxygens_on_Hf": 0.64}}, "Si_O_Si_bridges": 42, "oxygens_on_one_Si": 12, "O_O_bonds": 0}, "structure_from_the_learned_potentials": {"cell_angstrom": [10.5, 10.5, 28.0], "elements": "O O O O O Si Si Si Si O Si Si O O O O O O O O Si Si O O Si Si O O O O Si O O Si Si O O Si O O Si Si Si Si O Si O O O O O O Si Si O O O Si O O O O O Si O O O O O Si O O Hf O Hf Hf Hf Hf O O O O O O O O O O O Hf O O O O O O O O O O O O O O Hf Hf Hf O O O O O Hf Hf Hf O O O O O Hf Hf Hf Hf Hf Hf O Hf O Hf Hf O O O O O Hf Hf O O Hf O O O O Mg O O Mg O O Mg Mg Ga O O Mg Mg O Ga O", "tags": "01101001111001001110010101100011110000111111101110000111000000000011100122111121112121122122212112121221121221212121121212212222112211112122211211111111111111111", "positions_angstrom": [[1.5, 6.109, 8.645], [0.217, 1.561, 11.814], [9.803, 9.535, 11.866], [9.453, 1.032, 5.318], [6.992, 5.326, 13.169], [4.208, 8.184, 6.324], [9.647, 2.476, 6.113], [7.866, 7.872, 15.432], [9.846, 7.964, 11.605], [4.542, 10.015, 11.292], [8.146, 4.589, 9.498], [3.072, 6.487, 8.512], [7.533, 4.379, 8.015], [7.168, 10.207, 19.102], [8.498, 3.562, 5.7], [2.8, 2.696, 7.638], [2.197, 1.544, 9.985], [0.501, 7.328, 12.582], [5.672, 7.112, 11.805], [9.347, 2.106, 7.676], [7.524, 4.675, 6.428], [1.969, 7.325, 13.421], [7.769, 8.031, 7.757], [3.921, 2.357, 11.633], [6.704, 9.218, 7.787], [10.476, 6.506, 8.9], [6.486, 6.965, 15.305], [3.265, 4.152, 5.553], [8.193, 6.123, 6.044], [9.105, 8.671, 5.517], [2.283, 2.003, 11.598], [6.335, 2.897, 12.326], [9.366, 0.485, 9.765], [7.188, 2.109, 11.154], [9.963, 10.041, 5.83], [0.976, 9.902, 5.31], [5.645, 8.907, 6.602], [2.952, 1.328, 8.502], [6.331, 1.206, 10.203], [1.275, 2.776, 14.802], [7.11, 6.298, 11.906], [4.278, 6.341, 11.395], [9.563, 0.549, 11.346], [4.775, 3.529, 12.29], [9.654, 5.155, 9.25], [2.338, 2.895, 6.081], [8.169, 1.104, 11.944], [3.634, 6.786, 10.002], [7.373, 5.672, 10.424], [3.351, 7.867, 7.677], [0.69, 3.065, 5.949], [9.98, 10.101, 7.452], [4.397, 5.188, 6.192], [5.252, 10.499, 9.975], [5.959, 9.218, 9.227], [4.71, 4.787, 11.261], [5.934, 4.643, 5.988], [2.359, 10.478, 5.926], [3.961, 5.355, 7.76], [3.424, 9.337, 5.504], [2.252, 0.192, 7.558], [2.692, 1.472, 5.331], [4.458, 0.77, 8.766], [8.807, 7.499, 6.65], [10.143, 7.243, 7.514], [4.354, 6.725, 5.577], [10.211, 7.573, 10.099], [2.514, 8.752, 13.779], [8.071, 3.19, 10.313], [9.003, 0.622, 8.234], [7.481, 0.161, 7.804], [3.108, 6.486, 12.558], [4.21, 4.975, 22.261], [5.36, 3.224, 22.686], [8.476, 8.574, 18.705], [5.817, 3.438, 17.196], [0.529, 6.547, 16.813], [0.462, 3.166, 17.273], [0.11, 3.234, 22.69], [2.234, 10.252, 18.941], [4.722, 8.875, 17.318], [1.764, 3.216, 18.957], [2.918, 3.232, 22.636], [1.558, 8.332, 17.051], [5.68, 4.975, 20.872], [9.684, 10.116, 18.414], [9.643, 6.855, 18.332], [5.679, 8.477, 20.869], [0.106, 10.233, 22.684], [2.059, 0.866, 14.874], [8.164, 10.231, 22.635], [8.206, 8.481, 20.678], [5.681, 1.478, 20.867], [9.556, 4.355, 13.304], [2.915, 10.228, 22.632], [1.808, 4.93, 16.971], [9.575, 1.685, 16.872], [2.959, 1.484, 20.677], [2.363, 0.887, 12.877], [2.957, 8.482, 20.672], [6.503, 3.473, 15.369], [5.357, 10.227, 22.682], [5.354, 6.725, 22.684], [1.451, 6.227, 14.574], [5.875, 6.887, 17.41], [1.545, 10.234, 21.159], [3.167, 1.693, 18.586], [8.208, 4.98, 20.68], [0.106, 6.73, 22.686], [4.784, 1.477, 17.422], [8.163, 6.734, 22.635], [7.51, 8.305, 16.987], [6.798, 3.228, 21.16], [8.298, 1.346, 18.479], [1.548, 3.234, 21.161], [0.367, 10.409, 15.367], [7.063, 6.902, 19.098], [8.21, 1.483, 20.679], [7.17, 0.681, 16.577], [8.167, 3.231, 22.636], [3.161, 5.086, 18.473], [4.208, 8.476, 22.258], [9.458, 8.48, 22.263], [8.619, 4.998, 18.543], [6.794, 6.727, 21.16], [9.461, 4.98, 22.264], [2.914, 6.732, 22.628], [4.213, 1.477, 22.26], [1.785, 6.677, 18.98], [8.863, 0.487, 15.317], [6.796, 10.229, 21.16], [0.429, 8.482, 20.873], [7.058, 5.138, 17.387], [7.048, 2.987, 18.815], [4.66, 5.194, 16.737], [4.281, 3.457, 18.714], [9.462, 1.483, 22.264], [3.002, 8.368, 18.493], [0.431, 1.486, 20.873], [2.959, 4.977, 20.675], [1.543, 6.731, 21.156], [9.329, 7.093, 15.424], [1.695, 3.42, 12.261], [0.429, 4.981, 20.871], [9.609, 3.202, 18.82], [5.687, 5.19, 14.708], [8.496, 7.219, 12.194], [9.016, 1.964, 14.137], [3.842, 9.994, 13.023], [4.304, 6.77, 18.717], [4.286, 4.092, 13.734], [9.868, 6.124, 13.793], [0.809, 10.22, 17.367], [0.042, 2.855, 13.222], [1.913, 1.478, 16.983], [8.016, 9.246, 14.612], [7.791, 3.557, 13.849], [2.342, 4.359, 13.939], [4.051, 0.222, 15.031], [5.305, 10.494, 16.457], [9.822, 4.787, 16.836]]}, "structure_after_r2SCAN": {"cell_angstrom": [10.5, 10.5, 28.0], "elements": "O O O O O Si Si Si Si O Si Si O O O O O O O O Si Si O O Si Si O O O O Si O O Si Si O O Si O O Si Si Si Si O Si O O O O O O Si Si O O O Si O O O O O Si O O O O O Si O O Hf O Hf Hf Hf Hf O O O O O O O O O O O Hf O O O O O O O O O O O O O O Hf Hf Hf O O O O O Hf Hf Hf O O O O O Hf Hf Hf Hf Hf Hf O Hf O Hf Hf O O O O O Hf Hf O O Hf O O O O Mg O O Mg O O Mg Mg Ga O O Mg Mg O Ga O", "tags": "01101001111001001110010101100011110000111111101110000111000000000011100122111121112121122122212112121221121221212121121212212222112211112122211211111111111111111", "positions_angstrom": [[1.5, 6.109, 8.645], [0.329, 1.526, 11.792], [9.899, 9.535, 11.858], [9.453, 1.032, 5.318], [7.12, 5.278, 13.09], [4.208, 8.184, 6.324], [9.647, 2.476, 6.113], [8.158, 7.872, 15.31], [9.936, 7.967, 11.588], [4.595, 10.015, 11.253], [8.2, 4.573, 9.468], [3.072, 6.487, 8.512], [7.533, 4.379, 8.015], [7.595, 10.169, 18.973], [8.498, 3.562, 5.7], [2.8, 2.696, 7.638], [2.227, 1.539, 9.973], [0.641, 7.33, 12.513], [5.778, 7.11, 11.773], [9.347, 2.106, 7.676], [7.524, 4.675, 6.428], [2.113, 7.311, 13.33], [7.769, 8.031, 7.757], [4.045, 2.373, 11.522], [6.704, 9.218, 7.787], [10.482, 6.501, 8.886], [6.786, 6.954, 15.196], [3.265, 4.152, 5.553], [8.193, 6.123, 6.044], [9.105, 8.671, 5.517], [2.424, 1.996, 11.552], [6.438, 2.868, 12.263], [9.408, 0.475, 9.755], [7.271, 2.073, 11.092], [9.963, 10.041, 5.83], [0.976, 9.902, 5.31], [5.645, 8.907, 6.602], [2.952, 1.328, 8.502], [6.412, 1.168, 10.15], [1.48, 2.777, 14.785], [7.218, 6.294, 11.867], [4.396, 6.328, 11.336], [9.653, 0.545, 11.328], [4.906, 3.523, 12.21], [9.703, 5.125, 9.214], [2.338, 2.895, 6.081], [8.252, 1.101, 11.922], [3.686, 6.784, 9.982], [7.462, 5.682, 10.387], [3.351, 7.867, 7.677], [0.69, 3.065, 5.949], [9.98, 10.101, 7.452], [4.397, 5.188, 6.192], [5.289, 10.5, 9.937], [5.965, 9.196, 9.22], [4.846, 4.784, 11.189], [5.934, 4.643, 5.988], [2.359, 10.478, 5.926], [3.961, 5.355, 7.76], [3.424, 9.337, 5.504], [2.252, 0.192, 7.558], [2.692, 1.472, 5.331], [4.458, 0.77, 8.766], [8.807, 7.499, 6.65], [10.143, 7.243, 7.514], [4.354, 6.725, 5.577], [10.228, 7.574, 10.075], [2.68, 8.717, 13.714], [8.147, 3.168, 10.271], [9.003, 0.622, 8.234], [7.481, 0.161, 7.804], [3.235, 6.43, 12.509], [4.688, 4.938, 22.119], [5.838, 3.187, 22.544], [8.889, 8.535, 18.555], [6.199, 3.392, 17.094], [0.916, 6.509, 16.644], [0.845, 3.143, 17.106], [0.587, 3.196, 22.548], [2.642, 10.209, 18.813], [5.096, 8.852, 17.182], [2.189, 3.201, 18.808], [3.395, 3.194, 22.494], [1.968, 8.282, 16.913], [6.158, 4.938, 20.73], [10.081, 10.079, 18.247], [10.053, 6.836, 18.182], [6.157, 8.44, 20.727], [0.584, 10.195, 22.543], [2.336, 0.87, 14.801], [8.642, 10.194, 22.493], [8.684, 8.444, 20.536], [6.158, 1.441, 20.725], [9.717, 4.336, 13.198], [3.393, 10.191, 22.49], [2.206, 4.902, 16.801], [9.92, 1.685, 16.737], [3.437, 1.446, 20.535], [2.541, 0.891, 12.823], [3.435, 8.445, 20.531], [6.732, 3.417, 15.236], [5.835, 10.19, 22.54], [5.832, 6.688, 22.542], [1.614, 6.212, 14.493], [6.272, 6.84, 17.298], [2.023, 10.196, 21.017], [3.551, 1.665, 18.451], [8.686, 4.942, 20.538], [0.583, 6.692, 22.544], [5.15, 1.438, 17.294], [8.641, 6.697, 22.493], [7.848, 8.292, 16.876], [7.276, 3.19, 21.018], [8.701, 1.317, 18.348], [2.026, 3.197, 21.019], [0.679, 10.379, 15.274], [7.51, 6.841, 18.958], [8.687, 1.446, 20.537], [7.516, 0.679, 16.482], [8.645, 3.194, 22.495], [3.566, 5.051, 18.314], [4.685, 8.439, 22.116], [9.936, 8.443, 22.121], [9.021, 4.976, 18.385], [7.272, 6.69, 21.019], [9.939, 4.942, 22.122], [3.391, 6.695, 22.486], [4.691, 1.44, 22.119], [2.217, 6.633, 18.85], [9.184, 0.464, 15.22], [7.274, 10.191, 21.018], [0.907, 8.445, 20.731], [7.449, 5.086, 17.232], [7.473, 2.966, 18.698], [5.024, 5.164, 16.626], [4.687, 3.423, 18.586], [9.939, 1.445, 22.122], [3.419, 8.33, 18.348], [0.909, 1.449, 20.731], [3.436, 4.94, 20.533], [2.021, 6.694, 21.015], [9.61, 7.097, 15.317], [1.842, 3.403, 12.228], [0.907, 4.944, 20.729], [10.031, 3.2, 18.68], [5.877, 5.144, 14.643], [8.603, 7.207, 12.195], [9.239, 1.95, 14.062], [4.023, 9.931, 12.994], [4.721, 6.737, 18.598], [4.437, 4.061, 13.669], [10.039, 6.083, 13.71], [1.215, 10.142, 17.245], [0.217, 2.845, 13.16], [2.275, 1.433, 16.874], [8.282, 9.252, 14.505], [7.965, 3.511, 13.705], [2.515, 4.363, 13.888], [4.33, 0.191, 14.927], [5.652, 10.472, 16.308], [10.206, 4.77, 16.676]]}, "run_times": ["melt and quench of 2 cells with the learned potential PET-MAD, 64 runs (161 atoms): 2,047 to 5,762 s each on 4 vCPUs (AMD EPYC, Intel Xeon).", "r²SCAN relaxation, 128 runs (161 atoms): 95 to 1,109 s each on 16 vCPUs (AMD EPYC, Intel Xeon).", "HSE06 single point, 4 runs (161 atoms): 437 to 727 s each on 16 vCPUs (AMD EPYC, Intel Xeon)."]}